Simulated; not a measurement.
{"material": "amorphous Al₀.₅Si₀.₅O₁.₅N₀.₁₇ on 4H-SiC", "family": "amorphous insulators on GaN and silicon carbide", "design": {"channel": "4H-SiC", "host": "Al", "guest": "Si", "share": 0.5, "nitrogen": 0.1}, "what": "one periodic stack of amorphous Al₀.₅Si₀.₅O₁.₅N₀.₁₇ and 4H-SiC(0001), with two interfaces", "formula": "Al21C120H24N7O75Si141", "method": "Quenched from the melt with the learned potential PET-MAD, and partly relaxed in r²SCAN with the channel's inner planes held. The barriers use this stack's line-up, HSE06 edges for the channel, and dielectric-dependent PBE0 edges for the vibrating glass. The channel is two mirrored halves, whose backs are capped with hydrogen and face each other across a gap.", "check_against_measurements": {"summary": "Barriers for holes were compared with 18 photoemission values from three groups, mostly of simple oxides on GaN. A change of insulator within one group's values was 0.63 eV off, against 1.03 eV for predicting no change, but among the metal oxides alone it was hardly better than predicting no change. Barriers for electrons failed the same check (1.6 eV off, no better than no change), and oxynitrides, the interface's own dipole and the other properties are unchecked.", "properties": {"barrier for holes": {"bar": "missed, with an error in a change of 0.63 eV, where 0.5 was allowed and predicting no change gives 1.03", "least_change_taken_as_resolved": "0.65 eV"}}, "failed": {"barrier for electrons": "an error in a change of 1.63 eV, against a bar of 0.50 and 1.60 for predicting no change"}}, "known_limit": "Against 12 measured cases on GaN and SiC, ten of this method's conduction edges were within about 0.8 eV, as often high as low. MgO's was about 3 eV too low, and that of an oxide of Al and Ti 1.5 eV too high. So a change in the barrier for electrons between insulators was no better than predicting none.", "caveats": ["By our own rule, a cell is partly crystallised if its cations' strongest Bragg peak is over half a perfect crystal's. Glassy ones have 0.15 to 0.4 of it, and some lie between.", "The hybrid's gaps of these glasses can miss those of real films by about 2 eV either way. Silica's is 9.9 eV against a measured 8.9 (Afanas'ev and Stesmans, 2000), and MgO's barriers on GaN are 2.3 eV for holes and 0.1 for electrons, against a measured 1.2 and 2.8 (Supardan and colleagues, 2019)."], "against_photoemission": "This very pair wasn't compared. In the check's Al₂O₃ on 4H-SiC, the insulator's conduction edge over the channel's valence edge is 0.82 eV below one group's measured value, and the barrier for holes is 0.71 eV above one group's measured value. In the check's Al₂Hf₂O₇ on 4H-SiC, the insulator's conduction edge over the channel's valence edge is 0.24 eV below one group's measured value, and the barrier for holes is 1.01 eV above one group's measured value. In the check's SiO₂ on 4H-SiC, the insulator's conduction edge over the channel's valence edge is 0.13 eV above one group's measured value, and the barrier for holes is 0.88 eV above one group's measured value. Nitrogen moves the valence edge, and this design may miss by another amount.", "quench_ps": 13.8, "partly_crystallised": false, "strongest_bragg_peak_of_the_cations": 0.285, "barriers_ev": {"electrons": 2.169, "holes": 2.184}, "r2scan_gap_at_one_k_point_ev": 2.83, "largest_force_left_ev_angstrom": 0.136, "structure_from_learned_potential": {"lattice_angstrom": [[9.228, 5.328, 0.0], [-9.228, 5.328, 0.0], [0.0, 0.0, 45.566]], "sites_fractional": [["Si", 0.0007, 0.5017, 0.6025], ["Si", 0.1693, 0.8411, 0.6001], ["Si", 0.0027, 0.0016, 0.6021], ["Si", 0.1703, 0.333, 0.6038], ["Si", 0.3279, 0.6665, 0.6008], ["Si", 0.3437, 0.1724, 0.6006], ["Si", 0.5035, 0.5004, 0.6015], ["Si", 0.6621, 0.8327, 0.6025], ["Si", 0.5006, 0.0023, 0.5976], ["Si", 0.6754, 0.3391, 0.6013], ["Si", 0.837, 0.6741, 0.6023], ["Si", 0.8265, 0.1589, 0.6035], ["C", 0.1647, 0.668, 0.5875], ["C", 0.3361, 0.0045, 0.586], ["C", 0.1718, 0.1693, 0.5887], ["C", 0.3344, 0.5016, 0.5891], ["C", 0.4968, 0.8312, 0.587], ["C", 0.5073, 0.3381, 0.5866], ["C", 0.6667, 0.6692, 0.5886], ["C", 0.8321, 0.9977, 0.5886], ["C", 0.6694, 0.1693, 0.5873], ["C", 0.8382, 0.5053, 0.5881], ["C", 0.002, 0.8371, 0.5872], ["C", 0.999, 0.3302, 0.5903], ["Si", 0.1657, 0.6665, 0.546], ["Si", 0.3335, 0.001, 0.5452], ["Si", 0.1675, 0.1673, 0.5467], ["Si", 0.3334, 0.5002, 0.5466], ["Si", 0.4992, 0.8321, 0.5457], ["Si", 0.5016, 0.3342, 0.5458], ["Si", 0.6667, 0.6673, 0.5466], ["Si", 0.833, 0.9994, 0.5467], ["Si", 0.6677, 0.1677, 0.5459], ["Si", 0.8344, 0.5011, 0.5464], ["Si", 1.0, 0.8338, 0.5461], ["Si", 0.9994, 0.3321, 0.5473], ["C", 0.1667, 0.5, 0.5325], ["C", 0.3333, 0.8333, 0.5325], ["C", 0.1667, 1.0, 0.5325], ["C", 0.3333, 0.3333, 0.5325], ["C", 0.5, 0.6667, 0.5325], ["C", 0.5, 0.1667, 0.5325], ["C", 0.6667, 0.5, 0.5325], ["C", 0.8333, 0.8333, 0.5325], ["C", 0.6667, 1.0, 0.5325], ["C", 0.8333, 0.3333, 0.5325], ["C", 0.0, 0.6667, 0.5325], ["C", 0.0, 0.1667, 0.5325], ["Si", 0.1667, 0.5, 0.4909], ["Si", 0.3333, 0.8333, 0.4909], ["Si", 0.1667, 1.0, 0.4909], ["Si", 0.3333, 0.3333, 0.4909], ["Si", 0.5, 0.6667, 0.4909], ["Si", 0.5, 0.1667, 0.4909], ["Si", 0.6667, 0.5, 0.4909], ["Si", 0.8333, 0.8333, 0.4909], ["Si", 0.6667, 1.0, 0.4909], ["Si", 0.8333, 0.3333, 0.4909], ["Si", 0.0, 0.6667, 0.4909], ["Si", 0.0, 0.1667, 0.4909], ["C", 0.1667, 0.6667, 0.4771], ["C", 0.3333, 0.0, 0.4771], ["C", 0.1667, 0.1667, 0.4771], ["C", 0.3333, 0.5, 0.4771], ["C", 0.5, 0.8333, 0.4771], ["C", 0.5, 0.3333, 0.4771], ["C", 0.6667, 0.6667, 0.4771], ["C", 0.8333, 0.0, 0.4771], ["C", 0.6667, 0.1667, 0.4771], ["C", 0.8333, 0.5, 0.4771], ["C", 0.0, 0.8333, 0.4771], ["C", 0.0, 0.3333, 0.4771], ["Si", 0.1667, 0.6667, 0.4356], ["Si", 0.3333, 0.0, 0.4356], ["Si", 0.1667, 0.1667, 0.4356], ["Si", 0.3333, 0.5, 0.4356], ["Si", 0.5, 0.8333, 0.4356], ["Si", 0.5, 0.3333, 0.4356], ["Si", 0.6667, 0.6667, 0.4356], ["Si", 0.8333, 0.0, 0.4356], ["Si", 0.6667, 0.1667, 0.4356], ["Si", 0.8333, 0.5, 0.4356], ["Si", 0.0, 0.8333, 0.4356], ["Si", 0.0, 0.3333, 0.4356], ["C", 1.0, 0.5, 0.4219], ["C", 0.1667, 0.8333, 0.4219], ["C", 0.0, 0.0, 0.4219], ["C", 0.1667, 0.3333, 0.4219], ["C", 0.3333, 0.6667, 0.4219], ["C", 0.3333, 0.1667, 0.4219], ["C", 0.5, 0.5, 0.4219], ["C", 0.6667, 0.8333, 0.4219], ["C", 0.5, 1.0, 0.4219], ["C", 0.6667, 0.3333, 0.4219], ["C", 0.8333, 0.6667, 0.4219], ["C", 0.8333, 0.1667, 0.4219], ["Si", 1.0, 0.5, 0.3804], ["Si", 0.1667, 0.8333, 0.3804], ["Si", 0.0, 0.0, 0.3804], ["Si", 0.1667, 0.3333, 0.3804], ["Si", 0.3333, 0.6667, 0.3804], ["Si", 0.3333, 0.1667, 0.3804], ["Si", 0.5, 0.5, 0.3804], ["Si", 0.6667, 0.8333, 0.3804], ["Si", 0.5, 1.0, 0.3804], ["Si", 0.6667, 0.3333, 0.3804], ["Si", 0.8333, 0.6667, 0.3804], ["Si", 0.8333, 0.1667, 0.3804], ["C", 0.1667, 0.6667, 0.3665], ["C", 0.3333, 0.0, 0.3665], ["C", 0.1667, 0.1667, 0.3665], ["C", 0.3333, 0.5, 0.3665], ["C", 0.5, 0.8333, 0.3665], ["C", 0.5, 0.3333, 0.3665], ["C", 0.6667, 0.6667, 0.3665], ["C", 0.8333, 0.0, 0.3665], ["C", 0.6667, 0.1667, 0.3665], ["C", 0.8333, 0.5, 0.3665], ["C", 0.0, 0.8333, 0.3665], ["C", 0.0, 0.3333, 0.3665], ["H", 0.1667, 0.6667, 0.3431], ["H", 0.3333, 0.0, 0.3431], ["H", 0.1667, 0.1667, 0.3431], ["H", 0.3333, 0.5, 0.3431], ["H", 0.5, 0.8333, 0.3431], ["H", 0.5, 0.3333, 0.3431], ["H", 0.6667, 0.6667, 0.3431], ["H", 0.8333, 0.0, 0.3431], ["H", 0.6667, 0.1667, 0.3431], ["H", 0.8333, 0.5, 0.3431], ["H", 0.0, 0.8333, 0.3431], ["H", 0.0, 0.3333, 0.3431], ["Si", 0.9994, 0.5067, 0.0017], ["Si", 0.1646, 0.8368, 0.0028], ["Si", 0.9914, 0.004, 0.9989], ["Si", 0.1684, 0.3393, 0.9975], ["Si", 0.3378, 0.6711, 0.9983], ["Si", 0.327, 0.1608, 0.9985], ["Si", 0.4987, 0.5028, 0.9986], ["Si", 0.6658, 0.8364, 0.999], ["Si", 0.503, 0.002, 0.0003], ["Si", 0.6674, 0.3398, 0.0036], ["Si", 0.8325, 0.6704, 0.0011], ["Si", 0.8328, 0.1728, 0.0011], ["C", 0.1698, 0.6713, 0.0136], ["C", 0.3334, 0.0006, 0.0136], ["C", 0.1643, 0.1691, 0.0119], ["C", 0.3324, 0.5025, 0.013], ["C", 0.5001, 0.8352, 0.0139], ["C", 0.4937, 0.3322, 0.0124], ["C", 0.666, 0.6688, 0.0135], ["C", 0.8291, 0.0038, 0.0139], ["C", 0.6664, 0.1703, 0.0155], ["C", 0.8339, 0.506, 0.0156], ["C", 0.9984, 0.8389, 0.0141], ["C", 0.0021, 0.3387, 0.0128], ["Si", 0.1681, 0.6676, 0.0554], ["Si", 0.3335, 0.0002, 0.0555], ["Si", 0.1665, 0.1676, 0.0544], ["Si", 0.3331, 0.5004, 0.0546], ["Si", 0.5001, 0.8334, 0.055], ["Si", 0.4978, 0.3329, 0.0549], ["Si", 0.6663, 0.667, 0.055], ["Si", 0.8321, 0.0003, 0.0552], ["Si", 0.6666, 0.1665, 0.056], ["Si", 0.8336, 0.5011, 0.0563], ["Si", 0.9994, 0.8346, 0.0556], ["Si", 0.0009, 0.3342, 0.055], ["C", 0.1667, 0.5, 0.069], ["C", 0.3333, 0.8333, 0.069], ["C", 0.1667, 1.0, 0.069], ["C", 0.3333, 0.3333, 0.069], ["C", 0.5, 0.6667, 0.069], ["C", 0.5, 0.1667, 0.069], ["C", 0.6667, 0.5, 0.069], ["C", 0.8333, 0.8333, 0.069], ["C", 0.6667, 1.0, 0.069], ["C", 0.8333, 0.3333, 0.069], ["C", 0.0, 0.6667, 0.069], ["C", 0.0, 0.1667, 0.069], ["Si", 0.1667, 0.5, 0.1105], ["Si", 0.3333, 0.8333, 0.1105], ["Si", 0.1667, 1.0, 0.1105], ["Si", 0.3333, 0.3333, 0.1105], ["Si", 0.5, 0.6667, 0.1105], ["Si", 0.5, 0.1667, 0.1105], ["Si", 0.6667, 0.5, 0.1105], ["Si", 0.8333, 0.8333, 0.1105], ["Si", 0.6667, 1.0, 0.1105], ["Si", 0.8333, 0.3333, 0.1105], ["Si", 0.0, 0.6667, 0.1105], ["Si", 0.0, 0.1667, 0.1105], ["C", 0.1667, 0.6667, 0.1244], ["C", 0.3333, 0.0, 0.1244], ["C", 0.1667, 0.1667, 0.1244], ["C", 0.3333, 0.5, 0.1244], ["C", 0.5, 0.8333, 0.1244], ["C", 0.5, 0.3333, 0.1244], ["C", 0.6667, 0.6667, 0.1244], ["C", 0.8333, 0.0, 0.1244], ["C", 0.6667, 0.1667, 0.1244], ["C", 0.8333, 0.5, 0.1244], ["C", 0.0, 0.8333, 0.1244], ["C", 0.0, 0.3333, 0.1244], ["Si", 0.1667, 0.6667, 0.1658], ["Si", 0.3333, 0.0, 0.1658], ["Si", 0.1667, 0.1667, 0.1658], ["Si", 0.3333, 0.5, 0.1658], ["Si", 0.5, 0.8333, 0.1658], ["Si", 0.5, 0.3333, 0.1658], ["Si", 0.6667, 0.6667, 0.1658], ["Si", 0.8333, 0.0, 0.1658], ["Si", 0.6667, 0.1667, 0.1658], ["Si", 0.8333, 0.5, 0.1658], ["Si", 0.0, 0.8333, 0.1658], ["Si", 0.0, 0.3333, 0.1658], ["C", 1.0, 0.5, 0.1795], ["C", 0.1667, 0.8333, 0.1795], ["C", 0.0, 0.0, 0.1795], ["C", 0.1667, 0.3333, 0.1795], ["C", 0.3333, 0.6667, 0.1795], ["C", 0.3333, 0.1667, 0.1795], ["C", 0.5, 0.5, 0.1795], ["C", 0.6667, 0.8333, 0.1795], ["C", 0.5, 1.0, 0.1795], ["C", 0.6667, 0.3333, 0.1795], ["C", 0.8333, 0.6667, 0.1795], ["C", 0.8333, 0.1667, 0.1795], ["Si", 1.0, 0.5, 0.221], ["Si", 0.1667, 0.8333, 0.221], ["Si", 0.0, 0.0, 0.221], ["Si", 0.1667, 0.3333, 0.221], ["Si", 0.3333, 0.6667, 0.221], ["Si", 0.3333, 0.1667, 0.221], ["Si", 0.5, 0.5, 0.221], ["Si", 0.6667, 0.8333, 0.221], ["Si", 0.5, 1.0, 0.221], ["Si", 0.6667, 0.3333, 0.221], ["Si", 0.8333, 0.6667, 0.221], ["Si", 0.8333, 0.1667, 0.221], ["C", 0.1667, 0.6667, 0.2349], ["C", 0.3333, 0.0, 0.2349], ["C", 0.1667, 0.1667, 0.2349], ["C", 0.3333, 0.5, 0.2349], ["C", 0.5, 0.8333, 0.2349], ["C", 0.5, 0.3333, 0.2349], ["C", 0.6667, 0.6667, 0.2349], ["C", 0.8333, 0.0, 0.2349], ["C", 0.6667, 0.1667, 0.2349], ["C", 0.8333, 0.5, 0.2349], ["C", 0.0, 0.8333, 0.2349], ["C", 0.0, 0.3333, 0.2349], ["H", 0.1667, 0.6667, 0.2584], ["H", 0.3333, 0.0, 0.2584], ["H", 0.1667, 0.1667, 0.2584], ["H", 0.3333, 0.5, 0.2584], ["H", 0.5, 0.8333, 0.2584], ["H", 0.5, 0.3333, 0.2584], ["H", 0.6667, 0.6667, 0.2584], ["H", 0.8333, 0.0, 0.2584], ["H", 0.6667, 0.1667, 0.2584], ["H", 0.8333, 0.5, 0.2584], ["H", 0.0, 0.8333, 0.2584], ["H", 0.0, 0.3333, 0.2584], ["Al", 0.9542, 0.0148, 0.9261], ["Al", 0.476, 0.5249, 0.7759], ["O", 0.2445, 0.6672, 0.7352], ["O", 0.6772, 0.846, 0.7461], ["O", 0.0391, 0.085, 0.86], ["O", 0.176, 0.481, 0.6863], ["O", 0.341, 0.9213, 0.8592], ["O", 0.3975, 0.2022, 0.7356], ["O", 0.0162, 0.6778, 0.9169], ["O", 0.5945, 0.8011, 0.8547], ["Si", 0.6476, 0.3159, 0.8954], ["Si", 0.6759, 0.1959, 0.9561], ["O", 0.575, 0.4107, 0.9039], ["O", 0.8221, 0.1916, 0.9649], ["O", 0.9826, 0.6908, 0.7351], ["O", 0.1906, 0.7258, 0.6809], ["O", 0.6849, 0.9937, 0.7886], ["O", 0.3581, 0.6775, 0.9626], ["N", 0.6829, 0.3533, 0.6399], ["Si", 0.6291, 0.837, 0.889], ["O", 0.2909, 0.9194, 0.7231], ["Al", 0.4026, 0.8285, 0.7162], ["O", 0.2761, 0.3887, 0.9035], ["O", 0.8232, 0.8119, 0.8391], ["O", 0.6369, 0.3812, 0.8207], ["O", 0.7312, 0.0216, 0.6895], ["Si", 0.3713, 0.2698, 0.7073], ["O", 0.5658, 0.5544, 0.852], ["O", 0.0071, 0.167, 0.6829], ["Si", 0.5965, 0.8273, 0.7789], ["Al", 0.1725, 0.2628, 0.869], ["O", 0.8413, 0.6916, 0.637], ["N", 1.0, 0.5012, 0.6411], ["O", 0.236, 0.1657, 0.6844], ["O", 0.9657, 0.0032, 0.9642], ["O", 0.8179, 0.9023, 0.8949], ["Al", 0.3292, 0.8556, 0.6538], ["O", 0.0364, 0.8415, 0.8698], ["N", 0.5656, 0.9521, 0.8937], ["O", 0.5606, 0.5384, 0.7437], ["Si", 0.1375, 0.3505, 0.9264], ["O", 0.1857, 0.3415, 0.6393], ["O", 0.8557, 0.313, 0.6838], ["O", 0.194, 0.8669, 0.6351], ["O", 0.864, 0.1734, 0.7419], ["Si", 0.9843, 0.6015, 0.7628], ["O", 0.633, 0.8347, 0.6385], ["O", 0.0948, 0.9799, 0.9202], ["Al", 0.427, 0.0612, 0.7464], ["O", 0.9277, 0.4735, 0.8304], ["O", 0.2317, 0.5728, 0.8083], ["O", 0.0228, 0.1912, 0.9138], ["Si", 0.8614, 0.1717, 0.6737], ["O", 0.2996, 0.6717, 0.6385], ["O", 0.4962, 0.9876, 0.6339], ["O", 0.3024, 0.1198, 0.9625], ["O", 0.1695, 0.3449, 0.9614], ["Si", 0.7942, 0.4208, 0.8077], ["Al", 0.1162, 0.792, 0.7105], ["Al", 0.1813, 0.8204, 0.8778], ["O", 0.3852, 0.1932, 0.636], ["O", 0.8552, 0.6751, 0.9648], ["Al", 0.2947, 0.5369, 0.7224], ["O", 0.4718, 0.8938, 0.6786], ["O", 0.5448, 0.9991, 0.7321], ["O", 0.3048, 0.5159, 0.7632], ["Al", 0.7166, 0.019, 0.7302], ["O", 0.5441, 0.187, 0.873], ["O", 0.0018, 0.5384, 0.9664], ["Si", 0.8386, 0.4286, 0.6622], ["Si", 0.918, 0.2861, 0.769], ["O", 0.6323, 0.1975, 0.922], ["O", 0.5112, 0.3407, 0.6857], ["O", 0.6005, 0.0601, 0.8333], ["O", 0.1467, 0.3796, 0.8446], ["O", 0.1287, 0.633, 0.8701], ["Si", 0.9404, 0.9138, 0.8638], ["Al", 0.4613, 0.4632, 0.8877], ["O", 0.5415, 0.6801, 0.9082], ["Si", 0.2145, 0.9826, 0.9405], ["Al", 0.066, 0.027, 0.6727], ["Al", 0.9959, 0.5244, 0.8973], ["O", 0.3562, 0.3083, 0.861], ["N", 0.7838, 0.121, 0.6405], ["Al", 0.6186, 0.6879, 0.7213], ["O", 0.3036, 0.3793, 0.7105], ["O", 0.3063, 0.9405, 0.9177], ["Al", 0.2041, 0.3904, 0.805], ["O", 0.1371, 0.7002, 0.7808], ["N", 0.5283, 0.0298, 0.9635], ["Si", 0.6481, 0.7128, 0.8341], ["O", 0.4578, 0.6904, 0.7112], ["O", 0.8169, 0.4084, 0.8898], ["N", 0.7755, 0.2672, 0.7909], ["O", 0.009, 0.0069, 0.6373], ["Si", 0.1545, 0.5789, 0.6616], ["O", 0.4827, 0.0854, 0.783], ["O", 0.5057, 0.4772, 0.6375], ["Si", 0.5119, 0.0246, 0.8633], ["Al", 0.1052, 0.5269, 0.838], ["Si", 0.6223, 0.9639, 0.6562], ["Al", 0.483, 0.3804, 0.8321], ["Si", 0.2624, 0.6549, 0.7737], ["O", 0.1422, 0.8316, 0.9642], ["Al", 0.5098, 0.6704, 0.9474], ["O", 0.6821, 0.3415, 0.9679], ["O", 0.429, 0.7921, 0.7759], ["O", 0.0803, 0.4566, 0.9184], ["Si", 0.9928, 0.6701, 0.9511], ["Si", 0.5218, 0.3415, 0.6504], ["O", 0.5006, 0.5164, 0.9633], ["Al", 0.8511, 0.7081, 0.675], ["O", 0.6572, 0.8245, 0.9634], ["O", 0.8439, 0.5529, 0.7838], ["N", 0.5931, 0.6917, 0.7989], ["O", 0.9882, 0.4512, 0.7555], ["Al", 0.1861, 0.3195, 0.6772], ["O", 0.8509, 0.5494, 0.6841], ["O", 0.0454, 0.2783, 0.7869], ["O", 0.3746, 0.3882, 0.8031], ["Al", 0.4896, 0.9959, 0.9244], ["O", 0.7344, 0.7428, 0.693], ["O", 0.0268, 0.8616, 0.6877], ["Si", 0.6266, 0.1045, 0.7988]]}, "structure_after_r2scan": {"lattice_angstrom": [[9.228, 5.328, 0.0], [-9.228, 5.328, 0.0], [0.0, 0.0, 45.566]], "sites_fractional": [["Si", 0.9977, 0.4967, 0.6023], ["Si", 0.1666, 0.8366, 0.6003], ["Si", 0.0003, 0.9971, 0.602], ["Si", 0.1671, 0.3279, 0.6034], ["Si", 0.3255, 0.6616, 0.6007], ["Si", 0.3407, 0.1681, 0.6003], ["Si", 0.5013, 0.496, 0.6016], ["Si", 0.6597, 0.8279, 0.6023], ["Si", 0.4975, 0.9976, 0.5981], ["Si", 0.6722, 0.3342, 0.6011], ["Si", 0.8344, 0.6697, 0.6024], ["Si", 0.8235, 0.1535, 0.6037], ["C", 0.1626, 0.6642, 0.5875], ["C", 0.3337, 0.0003, 0.5861], ["C", 0.1691, 0.165, 0.5885], ["C", 0.3325, 0.4976, 0.5892], ["C", 0.4945, 0.8276, 0.587], ["C", 0.5049, 0.3342, 0.5864], ["C", 0.6645, 0.6649, 0.5886], ["C", 0.8303, 0.9938, 0.5885], ["C", 0.6664, 0.1648, 0.5875], ["C", 0.8355, 0.5014, 0.588], ["C", 0.9998, 0.8328, 0.5872], ["C", 0.9965, 0.3263, 0.5901], ["Si", 0.1653, 0.6659, 0.5461], ["Si", 0.3332, 0.0004, 0.5454], ["Si", 0.167, 0.1664, 0.5467], ["Si", 0.3333, 0.4996, 0.5467], ["Si", 0.4988, 0.8315, 0.5458], ["Si", 0.5013, 0.3337, 0.5458], ["Si", 0.6663, 0.6666, 0.5467], ["Si", 0.8328, 0.9987, 0.5468], ["Si", 0.6671, 0.1669, 0.5461], ["Si", 0.834, 0.5006, 0.5465], ["Si", 0.9998, 0.8332, 0.5462], ["Si", 0.9988, 0.3311, 0.5473], ["C", 0.1667, 0.5, 0.5325], ["C", 0.3333, 0.8333, 0.5325], ["C", 0.1667, 1.0, 0.5325], ["C", 0.3333, 0.3333, 0.5325], ["C", 0.5, 0.6667, 0.5325], ["C", 0.5, 0.1667, 0.5325], ["C", 0.6667, 0.5, 0.5325], ["C", 0.8333, 0.8333, 0.5325], ["C", 0.6667, 1.0, 0.5325], ["C", 0.8333, 0.3333, 0.5325], ["C", 0.0, 0.6667, 0.5325], ["C", 0.0, 0.1667, 0.5325], ["Si", 0.1667, 0.5, 0.4909], ["Si", 0.3333, 0.8333, 0.4909], ["Si", 0.1667, 1.0, 0.4909], ["Si", 0.3333, 0.3333, 0.4909], ["Si", 0.5, 0.6667, 0.4909], ["Si", 0.5, 0.1667, 0.4909], ["Si", 0.6667, 0.5, 0.4909], ["Si", 0.8333, 0.8333, 0.4909], ["Si", 0.6667, 1.0, 0.4909], ["Si", 0.8333, 0.3333, 0.4909], ["Si", 0.0, 0.6667, 0.4909], ["Si", 0.0, 0.1667, 0.4909], ["C", 0.1667, 0.6667, 0.4771], ["C", 0.3333, 0.0, 0.4771], ["C", 0.1667, 0.1667, 0.4771], ["C", 0.3333, 0.5, 0.4771], ["C", 0.5, 0.8333, 0.4771], ["C", 0.5, 0.3333, 0.4771], ["C", 0.6667, 0.6667, 0.4771], ["C", 0.8333, 0.0, 0.4771], ["C", 0.6667, 0.1667, 0.4771], ["C", 0.8333, 0.5, 0.4771], ["C", 0.0, 0.8333, 0.4771], ["C", 0.0, 0.3333, 0.4771], ["Si", 0.1667, 0.6667, 0.4356], ["Si", 0.3333, 0.0, 0.4356], ["Si", 0.1667, 0.1667, 0.4356], ["Si", 0.3333, 0.5, 0.4356], ["Si", 0.5, 0.8333, 0.4356], ["Si", 0.5, 0.3333, 0.4356], ["Si", 0.6667, 0.6667, 0.4356], ["Si", 0.8333, 0.0, 0.4356], ["Si", 0.6667, 0.1667, 0.4356], ["Si", 0.8333, 0.5, 0.4356], ["Si", 0.0, 0.8333, 0.4356], ["Si", 0.0, 0.3333, 0.4356], ["C", 1.0, 0.5, 0.4219], ["C", 0.1667, 0.8333, 0.4219], ["C", 0.0, 0.0, 0.4219], ["C", 0.1667, 0.3333, 0.4219], ["C", 0.3333, 0.6667, 0.4219], ["C", 0.3333, 0.1667, 0.4219], ["C", 0.5, 0.5, 0.4219], ["C", 0.6667, 0.8333, 0.4219], ["C", 0.5, 1.0, 0.4219], ["C", 0.6667, 0.3333, 0.4219], ["C", 0.8333, 0.6667, 0.4219], ["C", 0.8333, 0.1667, 0.4219], ["Si", 1.0, 0.5, 0.3804], ["Si", 0.1667, 0.8333, 0.3804], ["Si", 0.0, 0.0, 0.3804], ["Si", 0.1667, 0.3333, 0.3804], ["Si", 0.3333, 0.6667, 0.3804], ["Si", 0.3333, 0.1667, 0.3804], ["Si", 0.5, 0.5, 0.3804], ["Si", 0.6667, 0.8333, 0.3804], ["Si", 0.5, 1.0, 0.3804], ["Si", 0.6667, 0.3333, 0.3804], ["Si", 0.8333, 0.6667, 0.3804], ["Si", 0.8333, 0.1667, 0.3804], ["C", 0.1667, 0.6667, 0.3665], ["C", 0.3333, 0.0, 0.3665], ["C", 0.1667, 0.1667, 0.3665], ["C", 0.3333, 0.5, 0.3665], ["C", 0.5, 0.8333, 0.3665], ["C", 0.5, 0.3333, 0.3665], ["C", 0.6667, 0.6667, 0.3665], ["C", 0.8333, 0.0, 0.3665], ["C", 0.6667, 0.1667, 0.3665], ["C", 0.8333, 0.5, 0.3665], ["C", 0.0, 0.8333, 0.3665], ["C", 0.0, 0.3333, 0.3665], ["H", 0.1667, 0.6667, 0.3431], ["H", 0.3333, 0.0, 0.3431], ["H", 0.1667, 0.1667, 0.3431], ["H", 0.3333, 0.5, 0.3431], ["H", 0.5, 0.8333, 0.3431], ["H", 0.5, 0.3333, 0.3431], ["H", 0.6667, 0.6667, 0.3431], ["H", 0.8333, 0.0, 0.3431], ["H", 0.6667, 0.1667, 0.3431], ["H", 0.8333, 0.5, 0.3431], ["H", 0.0, 0.8333, 0.3431], ["H", 0.0, 0.3333, 0.3431], ["Si", 0.0009, 0.5037, 0.0015], ["Si", 0.1662, 0.8345, 0.0031], ["Si", 0.9928, 0.0036, 0.9976], ["Si", 0.1684, 0.3355, 0.9977], ["Si", 0.3383, 0.6683, 0.9982], ["Si", 0.3281, 0.1593, 0.9987], ["Si", 0.5001, 0.5005, 0.9989], ["Si", 0.6651, 0.8327, 0.9985], ["Si", 0.505, 0.0004, 0.0008], ["Si", 0.6682, 0.3385, 0.0032], ["Si", 0.8352, 0.6689, 0.0001], ["Si", 0.8347, 0.1712, 0.001], ["C", 0.1703, 0.6689, 0.0137], ["C", 0.3345, 0.9991, 0.0138], ["C", 0.1649, 0.1667, 0.0118], ["C", 0.3327, 0.4998, 0.013], ["C", 0.5005, 0.8329, 0.0139], ["C", 0.4951, 0.3304, 0.0126], ["C", 0.6686, 0.6672, 0.0132], ["C", 0.8301, 0.0014, 0.0131], ["C", 0.6683, 0.17, 0.0156], ["C", 0.8351, 0.5042, 0.0152], ["C", 0.9997, 0.8384, 0.0134], ["C", 0.0033, 0.3367, 0.013], ["Si", 0.1683, 0.6671, 0.0554], ["Si", 0.3337, 0.9999, 0.0555], ["Si", 0.1663, 0.1668, 0.0543], ["Si", 0.333, 0.4999, 0.0545], ["Si", 0.5001, 0.8328, 0.055], ["Si", 0.4979, 0.3325, 0.0548], ["Si", 0.667, 0.6668, 0.0548], ["Si", 0.8323, 0.9998, 0.0548], ["Si", 0.667, 0.1667, 0.056], ["Si", 0.8336, 0.501, 0.056], ["Si", 0.9993, 0.8347, 0.0552], ["Si", 0.001, 0.334, 0.055], ["C", 0.1667, 0.5, 0.069], ["C", 0.3333, 0.8333, 0.069], ["C", 0.1667, 1.0, 0.069], ["C", 0.3333, 0.3333, 0.069], ["C", 0.5, 0.6667, 0.069], ["C", 0.5, 0.1667, 0.069], ["C", 0.6667, 0.5, 0.069], ["C", 0.8333, 0.8333, 0.069], ["C", 0.6667, 1.0, 0.069], ["C", 0.8333, 0.3333, 0.069], ["C", 0.0, 0.6667, 0.069], ["C", 0.0, 0.1667, 0.069], ["Si", 0.1667, 0.5, 0.1105], ["Si", 0.3333, 0.8333, 0.1105], ["Si", 0.1667, 1.0, 0.1105], ["Si", 0.3333, 0.3333, 0.1105], ["Si", 0.5, 0.6667, 0.1105], ["Si", 0.5, 0.1667, 0.1105], ["Si", 0.6667, 0.5, 0.1105], ["Si", 0.8333, 0.8333, 0.1105], ["Si", 0.6667, 1.0, 0.1105], ["Si", 0.8333, 0.3333, 0.1105], ["Si", 0.0, 0.6667, 0.1105], ["Si", 0.0, 0.1667, 0.1105], ["C", 0.1667, 0.6667, 0.1244], ["C", 0.3333, 0.0, 0.1244], ["C", 0.1667, 0.1667, 0.1244], ["C", 0.3333, 0.5, 0.1244], ["C", 0.5, 0.8333, 0.1244], ["C", 0.5, 0.3333, 0.1244], ["C", 0.6667, 0.6667, 0.1244], ["C", 0.8333, 0.0, 0.1244], ["C", 0.6667, 0.1667, 0.1244], ["C", 0.8333, 0.5, 0.1244], ["C", 0.0, 0.8333, 0.1244], ["C", 0.0, 0.3333, 0.1244], ["Si", 0.1667, 0.6667, 0.1658], ["Si", 0.3333, 0.0, 0.1658], ["Si", 0.1667, 0.1667, 0.1658], ["Si", 0.3333, 0.5, 0.1658], ["Si", 0.5, 0.8333, 0.1658], ["Si", 0.5, 0.3333, 0.1658], ["Si", 0.6667, 0.6667, 0.1658], ["Si", 0.8333, 0.0, 0.1658], ["Si", 0.6667, 0.1667, 0.1658], ["Si", 0.8333, 0.5, 0.1658], ["Si", 0.0, 0.8333, 0.1658], ["Si", 0.0, 0.3333, 0.1658], ["C", 1.0, 0.5, 0.1795], ["C", 0.1667, 0.8333, 0.1795], ["C", 0.0, 0.0, 0.1795], ["C", 0.1667, 0.3333, 0.1795], ["C", 0.3333, 0.6667, 0.1795], ["C", 0.3333, 0.1667, 0.1795], ["C", 0.5, 0.5, 0.1795], ["C", 0.6667, 0.8333, 0.1795], ["C", 0.5, 1.0, 0.1795], ["C", 0.6667, 0.3333, 0.1795], ["C", 0.8333, 0.6667, 0.1795], ["C", 0.8333, 0.1667, 0.1795], ["Si", 1.0, 0.5, 0.221], ["Si", 0.1667, 0.8333, 0.221], ["Si", 0.0, 0.0, 0.221], ["Si", 0.1667, 0.3333, 0.221], ["Si", 0.3333, 0.6667, 0.221], ["Si", 0.3333, 0.1667, 0.221], ["Si", 0.5, 0.5, 0.221], ["Si", 0.6667, 0.8333, 0.221], ["Si", 0.5, 1.0, 0.221], ["Si", 0.6667, 0.3333, 0.221], ["Si", 0.8333, 0.6667, 0.221], ["Si", 0.8333, 0.1667, 0.221], ["C", 0.1667, 0.6667, 0.2349], ["C", 0.3333, 0.0, 0.2349], ["C", 0.1667, 0.1667, 0.2349], ["C", 0.3333, 0.5, 0.2349], ["C", 0.5, 0.8333, 0.2349], ["C", 0.5, 0.3333, 0.2349], ["C", 0.6667, 0.6667, 0.2349], ["C", 0.8333, 0.0, 0.2349], ["C", 0.6667, 0.1667, 0.2349], ["C", 0.8333, 0.5, 0.2349], ["C", 0.0, 0.8333, 0.2349], ["C", 0.0, 0.3333, 0.2349], ["H", 0.1667, 0.6667, 0.2584], ["H", 0.3333, 0.0, 0.2584], ["H", 0.1667, 0.1667, 0.2584], ["H", 0.3333, 0.5, 0.2584], ["H", 0.5, 0.8333, 0.2584], ["H", 0.5, 0.3333, 0.2584], ["H", 0.6667, 0.6667, 0.2584], ["H", 0.8333, 0.0, 0.2584], ["H", 0.6667, 0.1667, 0.2584], ["H", 0.8333, 0.5, 0.2584], ["H", 0.0, 0.8333, 0.2584], ["H", 0.0, 0.3333, 0.2584], ["Al", 0.9724, 0.012, 0.9241], ["Al", 0.458, 0.4973, 0.777], ["O", 0.2294, 0.6415, 0.7358], ["O", 0.6616, 0.8223, 0.7468], ["O", 0.0257, 0.0494, 0.8539], ["O", 0.1686, 0.4657, 0.686], ["O", 0.3284, 0.8957, 0.8626], ["O", 0.3867, 0.1797, 0.7347], ["O", 0.036, 0.6688, 0.9166], ["O", 0.5973, 0.7905, 0.8549], ["Si", 0.6406, 0.3008, 0.8956], ["Si", 0.6796, 0.1938, 0.9563], ["O", 0.5654, 0.3921, 0.9043], ["O", 0.827, 0.1919, 0.9648], ["O", 0.9686, 0.6681, 0.736], ["O", 0.1822, 0.7104, 0.6813], ["O", 0.666, 0.9678, 0.7895], ["O", 0.3568, 0.6707, 0.9624], ["N", 0.6785, 0.3461, 0.6399], ["Si", 0.6355, 0.831, 0.889], ["O", 0.274, 0.8952, 0.7234], ["Al", 0.385, 0.8035, 0.716], ["O", 0.3142, 0.4398, 0.9117], ["O", 0.8091, 0.7715, 0.8393], ["O", 0.616, 0.3583, 0.8218], ["O", 0.7213, 0.0079, 0.6896], ["Si", 0.3613, 0.2508, 0.7068], ["O", 0.5443, 0.5314, 0.8531], ["O", 0.9987, 0.1519, 0.6829], ["Si", 0.58, 0.8016, 0.7797], ["Al", 0.1415, 0.2206, 0.8674], ["O", 0.8364, 0.6844, 0.6371], ["N", 0.9945, 0.491, 0.641], ["O", 0.2282, 0.1481, 0.6835], ["O", 0.9709, 0.0084, 0.9624], ["O", 0.8274, 0.8986, 0.8938], ["Al", 0.3216, 0.8437, 0.6541], ["O", 0.0238, 0.8119, 0.8702], ["N", 0.5701, 0.944, 0.8937], ["O", 0.5421, 0.5149, 0.7444], ["Si", 0.1562, 0.3524, 0.9264], ["O", 0.1789, 0.3317, 0.6389], ["O", 0.8501, 0.3015, 0.6838], ["O", 0.1892, 0.8581, 0.6354], ["O", 0.8448, 0.1491, 0.7421], ["Si", 0.9672, 0.5771, 0.7639], ["O", 0.6276, 0.8249, 0.6381], ["O", 0.0999, 0.9593, 0.9203], ["Al", 0.4101, 0.036, 0.7463], ["O", 0.9076, 0.4423, 0.8302], ["O", 0.2107, 0.5415, 0.8086], ["O", 0.0784, 0.1917, 0.9076], ["Si", 0.8531, 0.1583, 0.674], ["O", 0.2932, 0.6615, 0.6385], ["O", 0.4903, 0.9786, 0.6345], ["O", 0.3038, 0.1174, 0.9626], ["O", 0.1626, 0.3297, 0.9616], ["Si", 0.7722, 0.3941, 0.8082], ["Al", 0.099, 0.7701, 0.7108], ["Al", 0.1648, 0.7871, 0.8796], ["O", 0.382, 0.187, 0.6356], ["O", 0.8646, 0.6729, 0.9637], ["Al", 0.2818, 0.5139, 0.723], ["O", 0.4626, 0.8767, 0.6788], ["O", 0.5274, 0.9728, 0.7324], ["O", 0.2869, 0.487, 0.7636], ["Al", 0.6992, 0.994, 0.7304], ["O", 0.534, 0.1694, 0.8738], ["O", 0.0072, 0.5333, 0.9659], ["Si", 0.8335, 0.4176, 0.6621], ["Si", 0.8965, 0.2602, 0.7696], ["O", 0.6396, 0.189, 0.9218], ["O", 0.5027, 0.3276, 0.6856], ["O", 0.5779, 0.0358, 0.8337], ["O", 0.1221, 0.3454, 0.8447], ["O", 0.1161, 0.6028, 0.8698], ["Si", 0.9292, 0.8825, 0.8622], ["Al", 0.4549, 0.4519, 0.8898], ["O", 0.5584, 0.682, 0.9087], ["Si", 0.2263, 0.9781, 0.9411], ["Al", 0.0568, 0.0109, 0.6726], ["Al", 0.9873, 0.5012, 0.8977], ["O", 0.3336, 0.2904, 0.8647], ["N", 0.7772, 0.1104, 0.6406], ["Al", 0.6032, 0.6648, 0.7219], ["O", 0.2917, 0.3589, 0.7101], ["O", 0.3204, 0.9368, 0.9199], ["Al", 0.1828, 0.3598, 0.805], ["O", 0.121, 0.6742, 0.7815], ["N", 0.5356, 0.0283, 0.9643], ["Si", 0.6337, 0.6875, 0.8347], ["O", 0.4435, 0.6683, 0.7115], ["O", 0.8083, 0.402, 0.889], ["N", 0.7515, 0.2409, 0.7907], ["O", 0.005, 0.999, 0.6371], ["Si", 0.1484, 0.5656, 0.6615], ["O", 0.4603, 0.0551, 0.7831], ["O", 0.5033, 0.4706, 0.6375], ["Si", 0.4997, 0.0047, 0.8648], ["Al", 0.0839, 0.4939, 0.8381], ["Si", 0.6144, 0.9515, 0.6563], ["Al", 0.461, 0.355, 0.8345], ["Si", 0.2449, 0.6271, 0.7742], ["O", 0.1494, 0.8267, 0.9644], ["Al", 0.5065, 0.6591, 0.9469], ["O", 0.6821, 0.3382, 0.9674], ["O", 0.412, 0.7628, 0.7767], ["O", 0.0522, 0.4123, 0.9179], ["Si", 0.0033, 0.6675, 0.9508], ["Si", 0.5175, 0.3338, 0.6504], ["O", 0.5026, 0.5102, 0.9637], ["Al", 0.8386, 0.6929, 0.6751], ["O", 0.6532, 0.8162, 0.9631], ["O", 0.8258, 0.5282, 0.7846], ["N", 0.5772, 0.6656, 0.7996], ["O", 0.9692, 0.4261, 0.7563], ["Al", 0.1777, 0.3041, 0.6765], ["O", 0.8455, 0.5382, 0.6841], ["O", 0.0231, 0.2495, 0.7871], ["O", 0.3548, 0.3599, 0.8044], ["Al", 0.4994, 0.9851, 0.9258], ["O", 0.7176, 0.7203, 0.6934], ["O", 0.0134, 0.8451, 0.6882], ["Si", 0.605, 0.0771, 0.7992]]}, "definitions": "The barrier for holes is the channel's valence edge less the insulator's, and that for electrons is the insulator's conduction edge less the channel's. By our own rule, the glass's valence edge passes over one filled level for every 20 anions, which in oxides usually puts it 0.2 to 0.7 eV under the highest, and with nitrogen can put it further. Its conduction edge passes over up to as many empty levels that are spread over fewer than ten atoms.", "run_times": ["r²SCAN and HSE06 on the channel's crystal (8 atoms): 8 s on 16 vCPUs (Intel Xeon).", "melt, quench and vibrations of the glass with PET-MAD, 6 runs (123 atoms): 2,632 to 2,763 s each on 4 vCPUs (AMD EPYC).", "r²SCAN relaxation of the glass in the DFT code, 6 runs (123 atoms): 181 to 323 s each on 16 vCPUs (AMD EPYC, Intel Xeon).", "levels of the glass in the DFT code, once with HSE06 and twice with dielectric-dependent PBE0, 6 runs (123 atoms): 155 to 327 s each on 16 vCPUs (AMD EPYC).", "melt and quench of the insulator on the channel with PET-MAD, 10 runs (292 atoms): 1,118 to 3,068 s each on 16 vCPUs (AMD EPYC).", "r²SCAN relaxation of the stack in the DFT code, 10 runs (388 atoms): 164 to 486 s each on 16 vCPUs (AMD EPYC, Intel Xeon)."]}